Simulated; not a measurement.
{"formula": "Ba2Au6GaGe", "space_group": "Immm", "property": "orbital make-up of the electronic states", "method": {"name": "r²SCAN, with Löwdin's projections of the states", "program": "our DFT code", "known_error": "In our tests on 61 crystals, our DFT code and VASP agreed within 0.05 eV on a centre and 1 point on a share nine times in ten, but another choice of orbitals often changes a share by 10 to 60% of itself, and typically moves a centre by 0.1 eV, or by 0.3 for an early metal's d and 0.7 for a metal's p."}, "notes": ["Our DFT code projects the states on free atoms' orbitals, made orthogonal by Löwdin's method, and our own script averages over energy, so counts and shares are approximate.", "A shell's centre is the mean energy of the middle 80% of its filled states, over all its element's atoms, and its marks are the means around their 10% and 90% points. Its count includes its share of the bonds, so a formally empty shell has one too.", "Energies are from the Fermi level, and states are counted down to −12 eV, or −17 for Ba 5p, Ga 4s, Ga 4p, Ge 4s and Ge 4p. A shell may have gaps between its marks, so its centre is a mean and needn't be a level. Weight in a distant band can pull a mark far out, and the centre too.", "Densities of states are of both spins, and are converged to about 5%, except beside narrow peaks and in dips. Those at the Fermi level are averaged over about 0.1 eV, so beside a steep edge they take in its tail.", "The rest of the states lies in shells that aren't named, such as most elements' outer s, or in no orbital, as between the atoms. Most metals' empty p shells aren't projected on, so their neighbours' counts and shares take in part of that weight.", "The empty d shell of Ba is projected on for the shares, and not for the counts.", "The d shell of Ba is wide enough to take in part of the neighbours' states, so its weight at the Fermi level can be too high.", "These states are calculated without spin–orbit coupling, which would split Au 5d and Ba 5p."], "structure": {"cell": {"a": 7.004, "b": 7.019, "c": 10.23}, "sites": [["Ba", "4i", 0, 0, 0.2121], ["Au", "4j", 0.5, 0, 0.2494], ["Au", "8n", 0.2977, 0.2962, 0], ["Ga", "2b", 0, 0.5, 0.5], ["Ge", "2d", 0.5, 0, 0.5]], "relaxed_in": "r²SCAN", "starting_structure": "a calculated one from the Alexandria database"}, "values": {"filled_shells": {"Ba 5p": {"electrons_per_atom": 6.0, "centre_eV": -14.3, "lower_mark_eV": -14.4, "upper_mark_eV": -14.2}, "Au 5d": {"electrons_per_atom": 9.7, "centre_eV": -4.68, "lower_mark_eV": -6.0, "upper_mark_eV": -3.7}, "Ga 4s": {"electrons_per_atom": 1.3, "centre_eV": -7.59, "lower_mark_eV": -9.0, "upper_mark_eV": -2.2}, "Ga 4p": {"electrons_per_atom": 2.9, "centre_eV": -3.45, "lower_mark_eV": -6.7, "upper_mark_eV": -0.7}, "Ge 4s": {"electrons_per_atom": 1.6, "centre_eV": -9.55, "lower_mark_eV": -10.9, "upper_mark_eV": -2.6}, "Ge 4p": {"electrons_per_atom": 3.4, "centre_eV": -3.96, "lower_mark_eV": -6.9, "upper_mark_eV": -0.9}}, "states_at_the_fermi_level_per_eV_per_atom": 0.29, "mean_states_per_eV_per_atom_in_ranges_from_the_fermi_level": {"−1.5 to 0 eV": 0.25, "−0.3 to 0 eV": 0.27, "0 to 0.3 eV": 0.35, "0 to 1.5 eV": 0.47}, "shares_at_the_fermi_level_percent": {"Ba 5d": 29, "Ge 4p": 11, "Ga 4p": 10, "Au 5d": 10, "Ge 4s": 2, "Ga 4s": 2, "the rest": 36}, "states_at_the_fermi_level_per_eV_per_atom_of_its_element": {"Ba 5d": 0.42, "Au 5d": 0.049, "Ga 4s": 0.048, "Ga 4p": 0.3, "Ge 4s": 0.067, "Ge 4p": 0.31}}, "ground_state": {"method": "r²SCAN", "program": "our DFT code", "energy_above_hull_meV_per_atom": 85, "magnetic_order": "none"}, "notes_on_the_results": {"notes": ["Within 1.5 eV of the Fermi level the density of states, per eV and atom and averaged over about 0.1 eV, is highest (0.57) at +0.95 eV. Within 1.5 eV of the Fermi level it is lowest (0.21) at −0.85 eV."]}, "run_times": {"this_property": ["Our DFT code, r²SCAN single point with density of states, 2 runs (10 atoms, 7×7×7 k-mesh, 13×13×13 k-mesh for the density of states): 26 to 85 s each on 16 vCPUs.", "Of these, the runs added for the analysis of the shells (methods run: r²SCAN) used 6.9 vCPU-minutes.", "Of these, the runs added for the analysis of the Fermi level (methods run: r²SCAN) used 23 vCPU-minutes.", "A calculation may also rest on runs that weren't added for it."]}}